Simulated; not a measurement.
{"material": "amorphous Si₄₃Te₃₂S₂₅", "family": "selector and phase-change alloys", "design": {"base": "Si", "second": "S", "second_percent": 25, "third": "Te", "third_percent": 32, "fourth": null, "fourth_percent": 0}, "nominal_atomic_percent": {"S": 25.0, "Si": 43.0, "Te": 32.0}, "method": "One cell of this glass, which learned potentials quenched from the melt and DFT then relaxed. One cell's values scatter about the glass's. The melts were cooled under a load, which was chosen to bring six trial glasses near their measured densities. So fast a quench leaves more disorder than a real glass has, and the composition may really crystallise or unmix. VASP then calculated the cells in r²SCAN+rVV10 at one k-point, without spin. A cell counts as relaxed if no force is over 0.15 eV/Å. A learned potential proposes how the ions follow a strain or a field, and directions in which it slides are pinned. That can leave one cell's modulus a fifth too high. The moduli are Voigt's averages, an upper bound. Neighbours are counted within 0.4 Å of the sum of their covalent radii but not across four-membered rings, and their means are over the atoms. The mean bond length averages each kind of bond's median. The formation energy is from the elements' crystals and molecules, whose runs had their own cutoff and k-meshes, with no correction. The electrons' responses are plain r²SCAN's. The spectrum is of independent electrons on a finer mesh, with the empty bands raised by HSE06's shift. Tauc's line is fitted where α is 100,000 to 400,000 per cm. The index is at 1550 nm, from that spectrum alone. The index leaves out the defects' absorption, below the Tauc gap or under 0.25 eV in r²SCAN. A nearly gapless cell's index can be a fifth from the others'.", "check_against_measurements": {"summary": "Against measurements on chalcogenide films and glasses, this method's mean error, and its root-mean-square error in a change, were: density 3% low and 4% (32 cases, and 1 with no value); Young's modulus 14% low and 20% (32 cases); index 7% high and 11% (18 cases); dielectric constant κ 4% high and 24% (8 cases, and 2 with no value); Tauc gap 22% low and 29% (27 cases). Over amorphous materials of all sorts, they were 1% high and 2% for 50 bond lengths, and 1% high and 13% for 53 coordination numbers. Between like materials the Tauc gap did no better than predicting no change. There were too few cases to judge dielectric constant κ. No formation energy or thermal conductivity was compared.", "properties": {"density": {"bar": "met", "least_change_taken_as_resolved": "10%"}, "Young's modulus": {"bar": "missed, with an error in a change of 20%, against a bar of 13% and 44% for predicting no change", "least_change_taken_as_resolved": "22%"}, "refractive index": {"bar": "missed, with an error in a change of 11%, against a bar of 3.5% and 22% for predicting no change", "least_change_taken_as_resolved": "13%"}, "mean bond length": {"bar": "missed, with an error in a change of 2.7% among films, against a bar of 2% and 22% for predicting no change", "least_change_taken_as_resolved": "4%"}, "mean coordination number": {"bar": "missed, with an error in a change of 13% (15% among films), against a bar of 10% and 69% for predicting no change", "least_change_taken_as_resolved": "17%"}}, "failed": {"Tauc gap, between like materials": "an error in a change of 29%, against a bar of 9% and 24% for predicting no change"}}, "atoms_in_the_cell": {"S": 25, "Si": 43, "Te": 32}, "density_g_per_cm3": 3.294, "youngs_modulus_gpa": 23.278, "mean_coordination": 2.88, "mean_bond_length_angstrom": 2.369, "formation_energy_ev_per_atom": -0.174, "bulk_modulus_gpa": 15.62, "shear_modulus_gpa": 9.299, "failures": [], "structure_from_the_learned_potential": {"cubic_cell_side_angstrom": 14.478, "positions_angstrom": {"S": [[12.674, 10.28, 14.047], [0.852, 2.108, 5.645], [6.478, 7.252, 11.702], [2.272, 10.042, 14.068], [2.432, 11.621, 10.268], [14.12, 4.526, 9.007], [9.292, 2.033, 4.468], [3.987, 0.146, 11.466], [2.423, 12.1, 4.259], [14.299, 11.186, 2.176], [12.341, 4.478, 4.807], [8.841, 5.453, 6.492], [0.305, 0.096, 2.719], [11.572, 6.644, 7.606], [0.701, 0.386, 10.18], [5.169, 5.503, 1.137], [3.302, 13.309, 0.925], [12.738, 7.515, 10.467], [6.384, 12.132, 9.083], [0.425, 12.767, 13.323], [9.127, 8.646, 1.614], [11.261, 0.493, 1.801], [7.314, 10.18, 6.431], [5.484, 11.58, 12.308], [3.898, 10.048, 7.485]], "Si": [[13.535, 12.087, 0.372], [12.13, 13.973, 0.096], [12.778, 3.488, 10.356], [5.727, 12.144, 3.715], [7.565, 0.754, 4.398], [3.651, 11.888, 2.508], [5.403, 1.769, 4.752], [13.008, 3.159, 3.204], [2.155, 1.297, 11.477], [3.489, 9.867, 1.327], [7.267, 5.026, 1.208], [4.99, 6.553, 10.302], [5.628, 3.909, 5.71], [3.578, 12.534, 11.869], [7.857, 5.325, 8.384], [10.803, 6.982, 9.601], [3.699, 10.015, 9.644], [5.659, 11.277, 7.271], [11.769, 2.849, 13.708], [9.35, 3.172, 2.616], [5.798, 10.601, 10.44], [7.317, 5.425, 4.99], [9.507, 8.901, 10.001], [5.031, 7.379, 2.122], [13.881, 1.29, 4.266], [5.656, 13.12, 5.89], [9.518, 5.002, 10.07], [13.418, 6.524, 8.682], [11.31, 11.06, 12.6], [7.18, 8.71, 10.254], [10.103, 7.222, 2.906], [13.484, 6.009, 3.822], [11.392, 2.657, 1.554], [0.451, 12.642, 3.627], [8.617, 4.181, 12.137], [13.278, 1.131, 13.265], [6.807, 10.079, 4.296], [13.309, 1.198, 10.913], [8.631, 5.356, 3.067], [8.934, 9.888, 3.367], [2.39, 12.152, 13.82], [4.973, 4.192, 10.306], [2.163, 3.175, 4.339]], "Te": [[2.615, 7.859, 2.554], [9.995, 12.109, 3.183], [11.477, 14.449, 9.713], [1.19, 1.91, 13.757], [5.915, 9.323, 0.814], [9.654, 9.166, 12.507], [0.881, 7.569, 7.462], [6.33, 3.267, 8.187], [9.657, 1.966, 12.641], [8.915, 5.873, 13.99], [2.613, 3.499, 10.21], [7.536, 13.484, 2.401], [12.47, 4.917, 12.46], [3.793, 2.021, 2.797], [12.133, 0.104, 5.574], [8.021, 13.893, 6.427], [6.252, 3.196, 12.187], [10.072, 13.036, 13.424], [3.31, 4.917, 5.791], [12.324, 6.755, 1.714], [5.853, 7.589, 4.56], [14.055, 8.09, 5.037], [0.738, 4.454, 2.534], [10.231, 10.92, 8.695], [10.31, 8.596, 5.003], [7.273, 2.5, 1.332], [12.481, 11.543, 10.318], [6.21, 7.363, 8.167], [2.77, 7.755, 10.448], [4.118, 0.502, 6.55], [10.699, 3.018, 8.902], [13.84, 12.438, 5.889]]}}, "structure_relaxed_by_dft": {"cubic_cell_side_angstrom": 14.536, "positions_angstrom": {"S": [[12.69, 10.176, 14.291], [0.95, 2.237, 5.412], [6.567, 7.553, 11.911], [2.405, 10.04, 14.069], [2.555, 11.969, 10.299], [14.075, 4.327, 9.078], [9.303, 1.926, 4.384], [3.996, 0.364, 11.852], [2.417, 12.006, 4.315], [14.516, 11.169, 2.167], [12.404, 4.339, 4.638], [8.648, 5.429, 6.606], [0.398, 14.525, 2.659], [11.543, 6.514, 7.606], [0.897, 0.662, 10.311], [5.342, 5.595, 1.171], [3.32, 13.237, 0.995], [12.597, 7.251, 10.52], [6.487, 12.32, 9.076], [0.395, 12.665, 13.401], [9.181, 8.65, 1.732], [11.159, 0.388, 1.707], [7.391, 10.266, 6.508], [5.556, 11.835, 12.362], [3.93, 10.252, 7.576]], "Si": [[13.563, 12.009, 0.435], [12.103, 13.878, 0.073], [12.627, 3.337, 10.36], [5.759, 12.095, 3.676], [7.484, 0.765, 4.169], [3.651, 11.802, 2.575], [5.381, 1.859, 4.498], [13.102, 3.076, 2.995], [2.131, 1.478, 11.824], [3.557, 9.854, 1.303], [7.423, 5.047, 1.204], [4.979, 6.796, 10.656], [5.631, 3.919, 5.54], [3.612, 12.77, 12.006], [7.555, 5.276, 8.445], [10.676, 6.982, 9.548], [3.77, 10.292, 9.73], [5.735, 11.413, 7.284], [11.705, 2.672, 13.655], [9.461, 3.133, 2.607], [5.888, 10.841, 10.493], [7.347, 5.39, 4.902], [9.575, 9.038, 10.03], [5.209, 7.452, 2.178], [14.046, 1.271, 4.13], [5.628, 13.159, 5.783], [9.334, 5.025, 10.025], [13.325, 6.292, 8.739], [11.477, 10.877, 12.682], [7.24, 8.891, 10.347], [10.158, 7.239, 3.006], [13.557, 5.909, 3.774], [11.423, 2.528, 1.44], [0.478, 12.631, 3.655], [8.636, 4.233, 12.181], [13.183, 0.925, 13.206], [7.092, 10.187, 4.333], [13.355, 1.099, 10.816], [8.791, 5.329, 3.063], [9.28, 10.039, 3.437], [2.389, 12.16, 13.913], [4.897, 4.449, 10.733], [2.219, 3.247, 4.01]], "Te": [[2.752, 7.835, 2.538], [10.521, 12.042, 3.241], [12.172, 0.042, 8.975], [0.9, 1.747, 14.026], [6.016, 9.431, 0.862], [9.804, 8.991, 12.548], [0.788, 7.345, 7.549], [5.633, 3.616, 8.282], [9.57, 1.896, 12.584], [9.169, 5.798, 14.101], [2.584, 3.98, 11.613], [7.037, 13.716, 2.204], [12.385, 4.777, 12.5], [3.777, 1.969, 2.517], [12.183, 0.083, 5.267], [7.961, 13.996, 6.245], [6.221, 3.6, 12.657], [10.138, 12.871, 13.382], [3.368, 5.059, 5.317], [12.423, 6.984, 1.832], [6.078, 7.707, 4.566], [14.104, 7.91, 5.139], [0.666, 4.463, 2.277], [10.362, 11.331, 9.226], [10.239, 8.449, 5.178], [7.418, 2.511, 1.266], [12.766, 11.13, 10.554], [6.11, 7.463, 8.415], [2.812, 8.118, 10.643], [4.066, 0.502, 6.247], [10.484, 2.977, 8.993], [13.987, 12.675, 5.954]]}}, "run_times": ["melt and quench on a learned NEP in LAMMPS, and an anneal on PET-MAD-S 1.6, 6 runs (100 atoms): 1,128 to 1,190 s each on 4 vCPUs (AMD EPYC).", "r²SCAN+rVV10 relaxation in VASP, 6 runs (100 atoms): 610 to 2,822 s each on 16 vCPUs (AMD EPYC, Intel Xeon).", "r²SCAN response to a field in VASP, 4 runs (100 atoms): 1,530 to 2,798 s each on 16 vCPUs (AMD EPYC, Intel Xeon).", "r²SCAN+rVV10 force constants in VASP, 4 runs (100 atoms): 706 to 1,158 s each on 16 vCPUs (AMD EPYC, Intel Xeon).", "r²SCAN+rVV10 elastic constants in VASP, with no result: 1,717 s on 16 vCPUs (AMD EPYC).", "HSE06 levels in VASP, 4 runs (100 atoms): 115 to 168 s each on 16 vCPUs (AMD EPYC).", "r²SCAN optical spectrum in VASP, 4 runs (100 atoms): 354 to 994 s each on 16 vCPUs (AMD EPYC, Intel Xeon).", "r²SCAN+rVV10 elastic constants in VASP, 5 runs (100 atoms): 1,008 to 4,861 s each on 16 vCPUs (AMD EPYC, Intel Xeon)."]}